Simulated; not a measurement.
{"formula": "Cu4Zr7S16", "space_group": "R3m", "property": "point defect", "of": {"defect": "V on Zr's site", "site": ["Zr", "9b", 0.1616, 0.8384, 0.3891]}, "method": {"name": "DD-RSH-CAM supercell at one k-point, with the atoms held where r²SCAN left them after a search in PBEsol, and corrected for its size", "program": "VASP 6.6.1, with our DFT code for the band gap and the permittivities, and pydefect 0.10.1 for the correction", "known_error": "Only four levels of V to Ni in semiconductors were checked, which were 0.5 eV from measured ones on average and up to 1.2."}, "notes": ["Charges from +1 to −1 were calculated, in a supercell of 81 atoms whose images lie 12.7 Å apart. There, at one mean-value k-point, away from Γ, VASP relaxed 19 defect structures with PBEsol, and then, with r²SCAN, the best at each charge that the defect held. A relaxation stops, often at its first step in the second functional, once it is predicted to gain under 4 meV more in the first or 8 meV in the second, and that gain is counted. One that runs out of steps may have up to 50 meV left. The size correction (after Kumagai and Oba) uses a static permittivity of 18 to 30 by axis, from our DFT code's perturbation theory with r²SCAN. That functional gives this crystal a direct gap of only 0.46 eV, so the permittivity is a rough one, from a coarse k-mesh that avoids the points of high symmetry. Of three sites it is on the one that is lowest at a charge of +1, by 0.15 and 0.18 eV in PBEsol. Its other charges were started only there, and on another site its levels may differ.", "The remaining notes are on the crystal's structure and ground state.", "r²SCAN puts Cu's and Ag's filled d levels too high, so such a compound's gap is typically 0.6 to 1.1 eV too narrow, and can close."], "caution": "Some of these results are doubtful; see the notes after them.", "structure": {"cell": {"a": 7.424, "c": 35.788}, "sites": [["Cu", "3a", 0, 0, 0], ["Cu", "3a", 0, 0, 0.119], ["Cu", "3a", 0, 0, 0.2866], ["Cu", "3a", 0, 0, 0.6202], ["Zr", "3a", 0, 0, 0.8099], ["Zr", "9b", 0.1616, 0.8384, 0.3891], ["Zr", "9b", 0.1676, 0.8324, 0.8931], ["S", "3a", 0, 0, 0.1845], ["S", "3a", 0, 0, 0.4304], ["S", "3a", 0, 0, 0.6838], ["S", "3a", 0, 0, 0.9341], ["S", "9b", 0.1612, 0.8388, 0.7658], ["S", "9b", 0.1678, 0.8322, 0.2642], ["S", "9b", 0.1694, 0.8306, 0.0176], ["S", "9b", 0.1743, 0.8257, 0.5178]], "relaxed_in": "r²SCAN", "starting_structure": "a guess, made by putting other elements into another crystal's structure, and relaxing or resizing it with learned potentials"}, "values": {}, "ground_state": {"method": "r²SCAN", "program": "our DFT code", "energy_above_hull_meV_per_atom": 0, "magnetic_order": "none"}, "notes_on_the_results": {"notes": ["Those differ slightly, which adds to the error of any difference between the runs, and can by itself fail a check.", "VASP then ran DD-RSH-CAM on four of the defect's structures and on the perfect cell, with the atoms held. Those are the states that were stable in r²SCAN or might become so, with any other spin that lay lowest in PBEsol but that neither of the two could hold, and the hybrid hasn't tested any other charge. The valence-band top is the perfect cell's highest level, moved by r²SCAN's step from its k-point to the true top, and the gap of 1.3 eV is DD-RSH-CAM's by our DFT code. DD-RSH-CAM's share of exact exchange falls from 100% at short range to 10% at long range, which is the inverse of the crystal's electronic permittivity, and is half way between at 0.4 Å. Where a band edge is made of d levels whose shell isn't full, DD-RSH-CAM's gap can be far too wide: by 1 to 3 eV in the monoxides from MnO to NiO (Liu et al., 2020, J. Phys.: Condens. Matter 32, 015502). In our tests it is 0.7 eV too wide in TiO₂, whose shell is empty, and in LiCoO₂, whose cobalt has no moment, it is 6.5 eV where HSE06 gives 4.2. In our tests DD-RSH-CAM gives Cu₂O its measured gap, but makes those of CuCl, CuBr and CuI 0.5 to 0.8 eV too wide.", "Its levels in DD-RSH-CAM aren't settled, since not every run finished soundly.", "Counting from the valence-band top, the study from r²SCAN's energies, in HSE06's gap of 1.1 eV, has (+1/0) at 0.35 eV; (0/−1) at 0.70 eV. That puts (+1/0) 0.74 eV and (0/−1) 0.39 eV below HSE06's conduction-band bottom.", "These further numbers aren't settled. By DD-RSH-CAM's own states, at +1, 0 and −1, (+1/0) lies 0.81 eV inside the valence band, and (0/−1) lies 0.24 eV above the valence-band top."]}, "run_times": {"this_property": ["Our DFT code, r²SCAN DFPT permittivity and Born charges with their ground state (27 atoms, 108 k-points, further k-points of its own for the field's response): 7.3 min on 16 vCPUs (Intel Xeon).", "Our DFT code, RPA@r²SCAN dielectric matrix at one q-point with its ground state (27 atoms, 4 k-points, 2,375 empty bands, 100 eV screening cutoff): 3.8 min on 16 vCPUs (Intel Xeon).", "Our DFT code, DD-RSH-CAM single point (27 atoms, 32 k-points): 4.7 min on 32 vCPUs (Intel Xeon).", "Our DFT code, r²SCAN single point (27 atoms, 25 k-points): 12 s on 4 vCPUs (AMD EPYC).", "Our DFT code, HSE06 single point (27 atoms, 32 k-points): 97 s on 32 vCPUs (Intel Xeon).", "Our DFT code, r²SCAN single point with band energies (27 atoms, 32 k-points, bands at 4 k-points): 12 s on 4 vCPUs (AMD EPYC).", "Our DFT code, r²SCAN DFPT permittivity and Born charges with their ground state (27 atoms, 25 k-points): 15 min on 16 vCPUs (AMD EPYC).", "Our DFT code, r²SCAN DFPT Γ-point phonons with their ground state (27 atoms, 25 k-points): 4.1 h on 16 vCPUs (Intel Xeon).", "pydefect, finite-size charge corrections, 25 runs: 2 to 4 s each on 4 vCPUs, summing to 63 s.", "Its runs, timed or not, include those on the perfect crystal, and the semilocal search for the defect's structures."]}}